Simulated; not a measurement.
{"formula": "MnAuSn2", "space_group": "P-3m1", "property": "band gap", "method": {"name": "HSE06, without phonons or spin–orbit coupling", "program": "dft", "known_error": "In our tests HSE06 closed several narrow gaps, of up to 0.3 eV, and an optical one of 0.75 eV. A zero can also be false where the real crystal has a lower symmetry."}, "notes": ["The remaining notes are on the crystal's structure and ground state.", "r²SCAN puts grey tin, the reference for Sn, about 0.1 eV per atom too far below white tin, the metal (against the real difference in Mehl et al., arXiv:2010.07168). So a metal's formation energy can be about 0.1 eV too high for each Sn atom, as our fit to measured intermetallics also finds, with a wide scatter. That changes its energy above the hull only where elemental Sn is a competing phase.", "r²SCAN can give a metal moments that are too large, or that the real one lacks, and can choose the wrong order."], "structure": {"cell": {"a": 4.327, "c": 5.414}, "sites": [["Mn", "1a", 0, 0, 0], ["Au", "1b", 0, 0, 0.5], ["Sn", "2d", "1/3", "2/3", 0.2522]], "relaxed_in": "r²SCAN", "starting_structure": "a guess, made by putting other elements into another crystal's structure, and relaxing or resizing it with learned potentials"}, "values": {"band_gap_eV": 0.0}, "ground_state": {"method": "r²SCAN", "program": "dft", "energy_above_hull_meV_per_atom": 84, "band_gap_eV": 0.0, "band_gap_with_spin_orbit_eV": 0.0, "magnetic_order": "antiferromagnetic"}, "run_times": {"this_property": ["HSE06 single point with band energies (8 atoms, 144 k-points, bands at 4 k-points, spin-polarised): 92 s on 16 vCPUs (AMD EPYC).", "HSE06 single point (8 atoms, 144 k-points, spin-polarised): 55 s on 16 vCPUs (AMD EPYC).", "Together these used 39 vCPU-minutes."]}}